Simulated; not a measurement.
{"title": "A matched pair for the selective deposition of Mo: Mo(CO)₆, with BuPO₃H₂ as the inhibitor, on W(110) and on SiO₂", "precursor": "Mo(CO)₆ [hexacarbonylmolybdenum]", "inhibitor": "BuPO₃H₂ [butylphosphonic acid]", "co-reactant": "H₂ [hydrogen]", "series": ["Selective deposition: each precursor, after BuPO₃H₂ [butylphosphonic acid], on two surfaces. The first is bare W(110), and the second is amorphous SiO₂ with 4.1 OH per nm²"], "method": "Plane-wave PAW DFT, on periodic slabs. Learned potentials quenched any glass and proposed the poses and paths, and r²SCAN+rVV10 refined the lowest, so it gives the structures, bond lengths and charges. The other functionals' energies are single points on those structures, with hybrids only where the slab has a gap. A lower pose or path may exist, and only a few sorts of first reaction were searched. On a layer those were up to three sorts at what is left of the surface, and one attack on the inhibitor.", "known_errors": "Such calculations failed our test of whether they predict a measured selectivity. A kinetic rule, which we fixed beforehand, turned their energies into a call of growth on one surface, on the other, or with no selectivity. It was right for 22 of 50 published cases (44%), where always saying “no selectivity” is right for 25. Of the 25 selective cases it got 6 and had 3 backwards, and it called 9 of the other 25 selective. Where all the functionals agreed it was right for 19 of 38. On 24 further cases it got 11, as does that same guess. This tests the slabs, the energies and that rule together, and says nothing of any one energy's accuracy. The simpler comparisons of rates that are given here weren't tested themselves, and neither they nor the methods' agreement should be read as a forecast of whether or where a film grows. Each surface is one small, ideal patch, which is taken to stay as it is. A rate is that of the most reactive site that was found, however scarce, so a face with few such sites can seem as reactive as one with many. Steps, grain boundaries, dirt, later reactions, the precursor's decomposition in the gas and the growth of nuclei are left out, so a ratio of first steps' rates isn't a film's selectivity. This method's transition states missed our check against measurements: r²SCAN+rVV10 put 18 of 19, mostly of small molecules on silicon and metals, lower against the gas than experiments do, and was off by 0.38 eV on average (76% of their mean size, or 3.7 decades in a rate at 250 °C), and rev-vdW-DF2 by 0.30 eV (59%). A second check judged r²SCAN+rVV10's mean errors by pass marks that we fixed beforehand. Its measurements are mostly of small molecules, and its desorptions mostly of weakly bound ones, near 200 K. The 55 free-energy barriers to desorption from metals were 22% off, mostly too high, which passes, but is no better than guessing one value for all (rev-vdW-DF2 was 30% off, mostly too low, and misses). Without Au and Ag r²SCAN+rVV10's error is 32%, which would miss. The 31 on bare oxides and graphite were 18% off, which passes (rev-vdW-DF2 was 29% off, and misses). The 20 prefactors of desorption were 1.5 decades off, mostly too high, which only just passes, but is no better than guessing one value for all. The 16 free-energy barriers to a first reaction on metals were 26% off, mostly too low, which misses (rev-vdW-DF2 was 26% off, mostly too low, and misses). The 14 free-energy barriers to a layer's decomposition on metals were 51% off, mostly too high, which misses, and is no better than guessing one value for all (rev-vdW-DF2 was 50% off, and misses). The worst was four times too high, in a perfect layer that left its fragments no free site, and 3 more layers gave no value. The 10 chances that a precursor reacts at a collision were 4.2 decades off, too high in 8, which misses, and is no better than guessing one value for all (rev-vdW-DF2 was 4.0 decades off, too high in 8, and misses). About half of those references are our estimates from the dose that saturates a face, whereas the calculation is for its best site. The 12 chances that H₂ or CH₄ reacts at a collision with a metal were 1.6 decades off, too high in 12, which passes (rev-vdW-DF2 was 1.0 decades off, too high in 10, and passes). The 43 full layers' densities were 27% off, which misses. On metals the outcome was right for 42 of 43 molecules that react on heating, and 18 of 27 that leave whole, which misses. Another 5 of its slowest cases hadn't ended. No rate was checked for a precursor of Mo, Ru or Hf, on a native oxide, or for any precursor on a layer. The SiO₂ slab isn't in its lowest form. The values here count from the slab as it was prepared, unless they say otherwise.", "definitions": "Energies are electronic ones, in eV, with no zero-point term. A binding energy, a top and a reaction energy count from the surface and the molecule apart, and are negative where they lie lower. A reaction's top is its highest saddle, or what stands in for one, and its products may lie higher still. Its barrier is that top above the whole molecule's bound state, as it's given. No barrier was searched between that state and the gas or a path's start, so the desorption barrier is taken as the binding's size. A reaction's values are those of the site where its path was followed, and its product may lie lower at another. A table of the fastest reaction's rates takes each method's own fastest at each temperature. But on a layer each reaction's way in from the gas was followed too, and gives the top where it's the harder step. A layer's loss counts from the intact layer, with any co-reactant apart. It's that of one of the better-held molecules, so a weaker one may go sooner, and the last ones later. A method that has no value for it is given r²SCAN+rVV10's in the fates. Those and the uptakes are a freshly dosed layer's, before any co-reactant. A star marks what is bound to the surface, and ·H a molecule or ligand that has taken up a hydrogen.", "rates": {"about": "Rates are by transition-state theory, from each named method's energies on r²SCAN+rVV10's structures, with a value for each temperature. The spread is the range of the methods' logarithms. rev-vdW-DF2 and optB88-vdW are close kin, so their agreement shows little. Gases are ideal, with their translation, rigid rotation, symmetry number and spin. Calculated vibrations are r²SCAN+rVV10's harmonic ones, of the whole molecule and of the surface's light atoms that it engages. A small imaginary one counts as real, and any under 50 cm⁻¹ is raised to that. Vibrations from the clean face are r²SCAN+rVV10's harmonic ones for the same sort of state without the inhibitor, so they leave out any entropy that crowding takes. Estimated vibrations come from a rule of ours, which turns a gas's rigid motions into soft vibrations and is fitted to calculated ones, so their prefactors are only typical ones. On 919 calculated states, most of them outside that fit, it misses the free energy's thermal part by 12% on average (about 13-fold in a rate at 280 °C), and by far more with bulky ligands, so it's shifted to match a like calculated state where there is one. For a bulky precursor that is bonded or reacting on an insulator's layer, that shift instead comes from fits of ours to how tightly its structure is held, made on about 4,000 calculated states. With each face left out in turn, they miss those states' thermal part by 5% on average (about threefold in a rate at 250 °C). They're less sure in the most crowded states, and at a top that is no saddle. On a conductor's layer the same fits are used, and are less sure, since they were made on insulators. They're corrected there by half of their mean miss on the clean face, for that precursor or else for others. Every site is taken to cover 0.2 nm², to match the calculated one, to ignore its neighbours and to trap each molecule that strikes it while it's empty. Desorption follows from that by detailed balance. “At once” marks a constant over kT/h, about 10¹³ s⁻¹, where this theory fails and no spread is given. A reaction's rate is how fast an unreacted site is converted for good, if that were its only reaction. A product can fall back until its by-product leaves, or until a further step uses it up, which is assumed to take a second. Only the time that a site spends unreacted is counted, so a rate can exceed that step's. A layer's group that leaves as a molecule counts as lost only once it's in the gas. An H atom that splits off an arriving molecule on a metal is assumed not to return. The rate includes the wait for a molecule, so it can't exceed the collisions, and methods that all reach that limit may still differ on the barrier. Tunnelling, other conformers and a weakly bound molecule's free gliding are left out, so the spread isn't the whole error. These are single steps on an ideal face, and not rates of growth.", "celsius": [150, 250, 350], "pressures_Pa": {"precursor": 10, "inhibitor": 100, "co-reactant": 100}}, "surfaces": {"W(110)": {"is": "bare W(110)", "work_function_eV": {"r²SCAN+rVV10": 4.99}}, "SiO₂": {"is": "amorphous SiO₂ with 4.1 OH per nm²", "note": "This is one patch of 1.5 nm² of one glass, whose sites differ from each other and from other patches'. It has strained small rings, and hollows about 5 Å deep.", "slab's_band_edges_from_the_vacuum_eV": {"r²SCAN+rVV10": {"highest_filled": -8.15, "lowest_empty": -1.93}, "HSE06-D3(BJ)": {"highest_filled": -9.09, "lowest_empty": -1.75}}}}, "precursor_on_the_clean_surfaces": {"W(110)": {"doubts": ["Some of these results are doubtful; see the notes after them."], "whole_molecule": {"held_by": "8 bonds between its C and the face's W, 4 bonds between its Mo and the face's W and 4 bonds between its O and the face's W", "shortest_distances_Å": {"its C to the face's W": 2.01, "its Mo to the face's W": 2.74, "its O to the face's W": 2.05}, "its_most_stretched_bond": "Mo–C, by 27%", "bader_charge_of_the_bound_molecule_e": -3.26, "binding_energy_eV": {"r²SCAN+rVV10": -5.52, "rev-vdW-DF2": -4.76, "optB88-vdW": -4.43, "spread": "1.09 eV (20%)"}, "vibrations": "calculated", "desorption": {"log10_prefactor_per_second_at_250_C": 19.9, "log10_rate_constant_per_second": {"r²SCAN+rVV10": [-46.4, -33.7, -25.1], "rev-vdW-DF2": [-37.3, -26.3, -18.9], "optB88-vdW": [-33.3, -23.1, -16.2], "spread": [13.1, 10.6, 8.9]}}}, "fastest_reaction_by_r²SCAN+rVV10_at_250_C": {"equation": "Mo(CO)₆ → Mo(CO)₅* + CO*", "doubts": ["Some of these results are doubtful; see the notes after them."], "sort": "scission of its Mo–CO bond", "lengths_at_its_top_Å": {"Mo–C, parting": 2.58}, "bader_charge_of_the_gas's_atoms_at_its_end_e": -3.26, "reaction_energy_eV": {"r²SCAN+rVV10": -6.22, "rev-vdW-DF2": -5.41, "optB88-vdW": -5.06, "spread": "1.16 eV (19%)"}, "vibrations": "calculated and estimated", "notes_on_the_results": {"doubts": ["A constrained structure stands in for its transition state, so its rate is rough.", "Its reaction energy is that of a lower form of the product, to which no way was calculated."]}}, "notes_on_the_results": {"doubts": ["The bound molecule has a bond far longer than in the gas (Mo–C, by 27%), so it's only loosely called whole."]}}, "SiO₂": {"cell": "1.45 nm², 101 atoms before the gas, 1×1 k-points and 540 eV", "whole_molecule": {"held_by": "2 hydrogen bonds between its O and the face's H", "shortest_distances_Å": {"its O to the face's H": 1.9}, "bader_charge_of_the_bound_molecule_e": 0.0, "binding_energy_eV": {"r²SCAN+rVV10": -0.76, "rev-vdW-DF2": -0.64, "optB88-vdW": -0.95, "HSE06-D3(BJ)": -0.89, "ωB97M-V": -0.78, "spread": "0.31 eV (41%)"}, "vibrations": "calculated", "desorption": {"log10_prefactor_per_second_at_250_C": 17.6, "log10_rate_constant_per_second": {"r²SCAN+rVV10": [9.9, 11.4, 12.3], "rev-vdW-DF2": [11.3, 12.5, "at once"], "optB88-vdW": [7.5, 9.5, 10.8], "HSE06-D3(BJ)": [8.3, 10.1, 11.3], "ωB97M-V": [9.6, 11.1, 12.2], "spread": [3.8, 3.0, null]}}}, "fastest_reaction_by_r²SCAN+rVV10_at_250_C": {"equation": "Mo(CO)₆ → Mo(CO)₅* + CO", "sort": "loss of its CO to the gas", "lengths_at_its_top_Å": {"Mo–C, parting": 3.02, "Mo–O, forming": 2.88}, "reaction_energy_with_the_by_product_in_the_gas_eV": {"r²SCAN+rVV10": 0.25, "rev-vdW-DF2": 0.41, "optB88-vdW": 0.06, "HSE06-D3(BJ)": 0.16, "ωB97M-V": 0.05, "spread": "0.36 eV (144%)"}, "desorption_barrier_of_the_by_product_eV": {"r²SCAN+rVV10": 0.11, "rev-vdW-DF2": 0.09, "optB88-vdW": 0.14, "HSE06-D3(BJ)": 0.12, "ωB97M-V": 0.11, "spread": "0.05 eV (45%)"}, "vibrations": "calculated", "log10_prefactor_per_second_at_250_C": 13.3}}}, "inhibitor_on_the_clean_surfaces": {"W(110)": {"whole_molecule": {"held_by": "1 bond between its O and the face's W", "shortest_distances_Å": {"its O to the face's W": 2.05}, "its_most_stretched_bond": "O–H, by 4%", "bader_charge_of_the_bound_molecule_e": -0.1, "binding_energy_eV": {"r²SCAN+rVV10": -2.02, "rev-vdW-DF2": -1.74, "optB88-vdW": -1.84, "spread": "0.28 eV (14%)"}, "vibrations": "calculated", "desorption": {"log10_prefactor_per_second_at_250_C": 19.5, "log10_rate_constant_per_second": {"r²SCAN+rVV10": [-4.1, 0.4, 3.4], "rev-vdW-DF2": [-0.9, 3.0, 5.6], "optB88-vdW": [-2.0, 2.1, 4.9], "spread": [3.2, 2.6, 2.2]}}}, "fastest_reaction_by_r²SCAN+rVV10_at_250_C": {"equation": "BuPO₃H₂ → O₂P(OH)Bu* + H*, by O–H scission", "doubts": ["Some of these results are doubtful; see the notes after them."], "sort": "scission of its O–H bond", "lengths_at_its_top_Å": {"O–H, parting": 1.14}, "bader_charge_of_the_gas's_atoms_at_its_end_e": -1.26, "reaction_energy_eV": {"r²SCAN+rVV10": -3.89, "rev-vdW-DF2": -3.4, "optB88-vdW": -3.48, "spread": "0.49 eV (13%)"}, "vibrations": "calculated", "notes_on_the_results": {"doubts": ["Its reaction energy is that of a lower form of the product, to which no way was calculated."]}}, "other_reactions": [{"equation": "BuPO₃H₂ → C₄H₁₀O₃P* + H*, by C–H scission", "doubts": ["Some of these results are doubtful; see the notes after them."], "r²SCAN+rVV10": {"reaction_energy_eV": -2.58}, "notes_on_the_results": {"doubts": ["Its reaction energy is that of a lower form of the product, to which no way was calculated."]}}]}, "SiO₂": {"cell": "1.45 nm², 101 atoms before the gas, 1×1 k-points and 540 eV", "whole_molecule": {"held_by": "2 hydrogen bonds between its O and the face's H and 2 hydrogen bonds between its H and the face's O", "shortest_distances_Å": {"its O to the face's H": 1.61, "its H to the face's O": 1.77}, "bader_charge_of_the_bound_molecule_e": 0.02, "binding_energy_eV": {"r²SCAN+rVV10": -1.62, "rev-vdW-DF2": -1.52, "optB88-vdW": -1.73, "HSE06-D3(BJ)": -1.7, "ωB97M-V": -1.57, "spread": "0.21 eV (13%)"}, "vibrations": "calculated", "desorption": {"log10_prefactor_per_second_at_250_C": 20.7, "log10_rate_constant_per_second": {"r²SCAN+rVV10": [2.3, 5.8, 8.2], "rev-vdW-DF2": [3.5, 6.8, 9.0], "optB88-vdW": [1.0, 4.8, 7.3], "HSE06-D3(BJ)": [1.3, 5.0, 7.5], "ωB97M-V": [2.9, 6.3, 8.6], "spread": [2.5, 2.0, 1.7]}}}, "fastest_reaction_by_r²SCAN+rVV10_at_250_C": {"equation": "OH* + BuPO₃H₂ → O₂P(OH)Bu* + H₂O", "sort": "condensation of its O–H with the face's O–H group", "lengths_at_its_top_Å": {"O–H, parting": 1.57, "Si–O, parting": 2.0, "H–O, forming": 1.0, "Si–O, forming": 1.71}, "reaction_energy_with_the_by_product_in_the_gas_eV": {"r²SCAN+rVV10": -0.85, "rev-vdW-DF2": -0.8, "optB88-vdW": -0.96, "HSE06-D3(BJ)": -0.97, "ωB97M-V": -0.88, "spread": "0.17 eV (20%)"}, "the_same_with_the_product_settled_to_a_lower_form_which_the_rates_do_not_use_eV": {"r²SCAN+rVV10": -1.06, "rev-vdW-DF2": -1.01, "optB88-vdW": -1.19, "HSE06-D3(BJ)": -1.18, "ωB97M-V": -1.04, "spread": "0.18 eV (17%)"}, "desorption_barrier_of_the_by_product_eV": {"r²SCAN+rVV10": 0.46, "rev-vdW-DF2": 0.36, "optB88-vdW": 0.41, "HSE06-D3(BJ)": 0.38, "ωB97M-V": 0.41, "spread": "0.10 eV (22%)"}, "vibrations": "calculated", "log10_prefactor_per_second_at_250_C": 12.1}, "other_reactions": [{"equation": "BuPO₃H₂ → O₂P(OH)Bu* + H*, by O–H scission, opening one of the face's Si–O bonds", "doubts": ["Some of these results are doubtful; see the notes after them."], "r²SCAN+rVV10": {"reaction_energy_eV": -1.45}, "notes_on_the_results": {"doubts": ["At 250 °C its product mostly falls back.", "Its top has no imaginary vibration among the atoms that were moved, so it's very flat, or needs more of the face to move.", "Its reaction energy is that of a lower form of the product, to which no way was calculated."]}}]}}, "inhibitor_layers": {"W(110)": {"form": "a layer of PC₄H₁₀O₃ from BuPO₃H₂, held by O–W bonds (BuPO₃H₂ → PC₄H₁₀O₃* + ½ H₂)", "doubts": ["Some of these results are doubtful; see the notes after them."], "molecules_in_the_cell": 8, "molecules_per_nm2": 5.4, "height_Å": 8.8, "bonds_to_the_face": {"O–W": {"for_each_molecule": 2.2, "mean_Å": 2.17}}, "share_of_the_face_hidden_from_above": 1.0, "widest_opening_from_above_Å": 0.1, "widest_opening_with_one_missing_Å": 0.1, "energy_of_adding_the_first_eV": {"r²SCAN+rVV10": -2.98, "rev-vdW-DF2": -2.68, "optB88-vdW": -2.82, "spread": "0.30 eV (10%)"}, "loss_by_heat": {"equation": "PC₄H₁₁O₃* → PC₄H₁₀O₂* + HO*", "doubts": ["An acid's layer on a metal may also decompose by C–H scission, which wasn't searched, and so may go far sooner than this.", "Some of these results are doubtful; see the notes after them."], "vibrations": "estimated", "notes_on_the_results": {"doubts": ["By r²SCAN+rVV10 at 250 °C its product mostly falls back, so its rate of crossing is an upper limit on its decomposing by this path.", "Its top has no imaginary vibration among the atoms that were moved, so it's very flat, or needs more of the face to move.", "In PC₄H₁₁O₃* → PC₄H₁₀O₂* + HO* nothing was followed to the gas. Its products lie where the path ended, which may be far above their lowest places. So the molecule may decompose nearly as fast as it crosses that top."]}}, "loss_by_H₂": {"equation": "C₄H₁₀O₃P* + H₂ → BuPO₃H₂ + H*", "doubts": ["Some of these results are doubtful; see the notes after them."], "note": "In r²SCAN+rVV10 its top is crossed far faster than this, and the rate is set by the escape of what leaves.", "reaction_energy_with_the_by_product_adsorbed_eV": {"r²SCAN+rVV10": 0.96, "rev-vdW-DF2": 0.96, "optB88-vdW": 1.06, "spread": "0.10 eV (10%)"}, "the_same_with_the_product_settled_to_a_lower_form_which_the_rates_do_not_use_eV": {"rev-vdW-DF2": 2.22, "optB88-vdW": 2.64}, "vibrations": "calculated", "notes_on_the_results": {"doubts": ["The layer is crowded, in that its weakest molecule gains 0.5 eV less than a lone one in r²SCAN+rVV10. Any one molecule's loss can relieve that, so a fast loss may only thin the layer."]}}, "notes_on_the_results": {"doubts": ["The program warned of the cell with 8 molecules (density in vacuum).", "The program warned of the cell with 9 molecules (density in vacuum)."]}}, "SiO₂": {"form": "a layer of PC₄H₁₀O₃ from BuPO₃H₂, held by O–Si bonds, in place of some of the face's OH (BuPO₃H₂ + OH* → PC₄H₁₀O₃* + H₂O)", "molecules_in_the_cell": 5, "molecules_per_nm2": 3.4, "height_Å": 6.0, "bonds_to_the_face": {"O–Si": {"for_each_molecule": 1.0, "mean_Å": 1.62}}, "hydrogen_bonds": {"the face's O–H to its O": {"for_each_molecule": 0.2, "mean_Å": 1.59}, "its O–H to the face's O": {"for_each_molecule": 0.2, "mean_Å": 1.89}}, "share_of_the_face_hidden_from_above": 0.88, "widest_opening_from_above_Å": 2.2, "widest_opening_with_one_missing_Å": 2.9, "face's_protons_left_in_the_cell": {"O–H": 1}, "energy_of_adding_the_first_eV": {"r²SCAN+rVV10": -1.03, "rev-vdW-DF2": -1.0, "optB88-vdW": -1.17, "HSE06-D3(BJ)": -1.16, "ωB97M-V": -1.01, "spread": "0.17 eV (17%)"}, "loss_by_heat": {"equation": "C₄H₁₀O₃P* + H* → BuPO₃H₂", "doubts": ["Some of these results are doubtful; see the notes after them."], "note": "In r²SCAN+rVV10 its top is crossed far faster than this, and the rate is set by the escape of what leaves.", "reaction_energy_with_the_by_product_in_the_gas_eV": {"r²SCAN+rVV10": 3.76, "rev-vdW-DF2": 3.46, "optB88-vdW": 3.73, "HSE06-D3(BJ)": 3.72, "ωB97M-V": 3.72, "spread": "0.30 eV (8%)"}, "vibrations": "calculated", "notes_on_the_results": {"doubts": ["The layer is crowded, in that its weakest molecule gains 0.4 eV less than a lone one in r²SCAN+rVV10. Any one molecule's loss can relieve that, so a fast loss may only thin the layer.", "At the end of the path of C₄H₁₀O₃P* + H* → BuPO₃H₂, what should leave has given a proton away, and is still bonded to the face's Si. So that state isn't the equation's products, and no energy is given for those on the surface."]}}, "loss_by_H₂": {"equation": "C₄H₁₀O₃P* + H₂ → BuPO₃H₂ + H*", "doubts": ["Some of these results are doubtful; see the notes after them."], "vibrations": "calculated", "notes_on_the_results": {"doubts": ["The layer is crowded, in that its weakest molecule gains 0.4 eV less than a lone one in r²SCAN+rVV10. Any one molecule's loss can relieve that, so a fast loss may only thin the layer."]}}}}, "precursor_on_a_full_layer": {"W(110)": {"note": "These take the layer as given, though r²SCAN+rVV10 doesn't show it to stay at 150 or 250 or 350 °C.", "cell": "1.48 nm², with 228 atoms in the slab and its layer, 2×2 k-points and a cutoff of 540 eV", "whole_molecule": {"held_by": "no bond or hydrogen bond, going by distances", "shortest_distances_Å": {"its O to an inhibitor's H": 2.56}, "height_of_its_Mo_above_the_undisturbed_layer's_highest_heavy_atom_Å": 2.1, "bader_charge_of_the_bound_molecule_e": -0.16, "binding_energy_eV": {"r²SCAN+rVV10": -0.55, "rev-vdW-DF2": -0.43, "optB88-vdW": -0.68, "spread": "0.25 eV (45%)"}, "vibrations": "estimated", "desorption": {"log10_prefactor_per_second_at_250_C": 16.4, "log10_rate_constant_per_second": {"r²SCAN+rVV10": [11.2, 12.2, 12.8], "rev-vdW-DF2": [12.6, "at once", "at once"], "optB88-vdW": [9.6, 10.9, 11.8], "spread": [3.0, null, null]}}}}, "SiO₂": {"cell": "1.45 nm², with 181 atoms in the slab and its layer, 1×1 k-points and a cutoff of 540 eV", "whole_molecule": {"held_by": "no bond or hydrogen bond, going by distances", "shortest_distances_Å": {"its O to an inhibitor's H": 2.49}, "height_of_its_Mo_above_the_undisturbed_layer's_highest_heavy_atom_Å": -1.1, "bader_charge_of_the_bound_molecule_e": -0.03, "binding_energy_eV": {"r²SCAN+rVV10": -0.82, "rev-vdW-DF2": -0.65, "optB88-vdW": -1.02, "HSE06-D3(BJ)": -0.82, "ωB97M-V": -0.89, "spread": "0.37 eV (45%)"}, "vibrations": "estimated", "desorption": {"log10_prefactor_per_second_at_250_C": 16.4, "log10_rate_constant_per_second": {"r²SCAN+rVV10": [9.3, 10.7, 11.6], "rev-vdW-DF2": [11.3, 12.3, 12.9], "optB88-vdW": [6.9, 8.7, 10.0], "HSE06-D3(BJ)": [9.3, 10.7, 11.6], "ωB97M-V": [8.4, 10.0, 11.0], "spread": [4.4, 3.6, 2.9]}}}}}, "precursor_on_a_layer_with_one_molecule_missing": {"W(110)": {"note": "These take the layer as given, though r²SCAN+rVV10 doesn't show it to stay at 150 or 250 or 350 °C.", "cell": "1.48 nm², with 210 atoms in the slab and its layer, 2×2 k-points and a cutoff of 540 eV", "whole_molecule": {"held_by": "no bond or hydrogen bond, going by distances", "shortest_distances_Å": {"its O to an inhibitor's H": 2.51}, "height_of_its_Mo_above_the_undisturbed_layer's_highest_heavy_atom_Å": 2.1, "bader_charge_of_the_bound_molecule_e": -0.2, "binding_energy_eV": {"r²SCAN+rVV10": -0.54, "rev-vdW-DF2": -0.44, "optB88-vdW": -0.71, "spread": "0.27 eV (50%)"}, "vibrations": "estimated", "desorption": {"log10_prefactor_per_second_at_250_C": 16.4, "log10_rate_constant_per_second": {"r²SCAN+rVV10": [11.3, 12.3, 13.0], "rev-vdW-DF2": [12.5, "at once", "at once"], "optB88-vdW": [9.3, 10.7, 11.6], "spread": [3.2, null, null]}}}, "other_reactions": [{"doubts": ["Its way in between the inhibitors wasn't followed all the way from the gas, and may have a higher point.", "Some of these results are doubtful; see the notes after them."], "r²SCAN+rVV10": {"reaction_energy_eV": -0.73}, "notes_on_the_results": {"doubts": ["Its top is a constrained structure, and no saddle.", "Its top is a structure with its reacting bonds held near the proposed lengths, since DFT's own scan from there met no smooth crest (a tenth of such scans rose by over 0.2 eV and then fell).", "The search met a form of the layer that lies 0.16 eV below the one that it was given, and its energies count from that.", "The search moved inhibitors by up to 2.6 Å across the face, and the energies include that. No barrier to those moves was calculated, so the layer may block more than this shows.", "Other bonds changed too, or an inhibitor was pushed up, and the energies include that."]}}], "notes_on_the_results": {"doubts": ["The search met a form of the layer that lies 0.16 eV below the one that it was given, and its energies count from that."]}}, "SiO₂": {"cell": "1.45 nm², with 165 atoms in the slab and its layer, 1×1 k-points and a cutoff of 540 eV", "whole_molecule": {"held_by": "no bond or hydrogen bond, going by distances", "shortest_distances_Å": {"its C to an inhibitor's O": 2.92}, "height_of_its_Mo_above_the_undisturbed_layer's_highest_heavy_atom_Å": -1.7, "bader_charge_of_the_bound_molecule_e": -0.02, "binding_energy_eV": {"r²SCAN+rVV10": -0.86, "rev-vdW-DF2": -0.77, "optB88-vdW": -1.26, "HSE06-D3(BJ)": -0.9, "ωB97M-V": -0.99, "spread": "0.49 eV (57%)"}, "vibrations": "estimated", "desorption": {"log10_prefactor_per_second_at_250_C": 16.4, "log10_rate_constant_per_second": {"r²SCAN+rVV10": [7.5, 9.2, 10.4], "rev-vdW-DF2": [8.6, 10.1, 11.1], "optB88-vdW": [2.8, 5.4, 7.2], "HSE06-D3(BJ)": [7.0, 8.8, 10.0], "ωB97M-V": [5.9, 7.9, 9.3], "spread": [5.8, 4.7, 3.9]}}}}}, "comparison": {"about": "These are calculated steps on ideal slabs, and no forecast of whether or where a film grows, even where the methods agree. A rule that we built on such steps called 22 of 50 published cases of selective deposition rightly (44%), where always saying “no selectivity” gets 25. What follows comes from the same states as the rates above. The precursor's uptake is how often an empty site gains it for at least a second. Where the bound molecule stays that long, every collision is assumed to count, less any that a calculated saddle before that state turns back. Otherwise it's the collisions times the chance of its likeliest reaction that leaves its central atom there. It has a range where a product can fall back or carry that atom off, or where the whole molecule, if it ignored its neighbours, would fill most sites but leaves within a second, as the further step that uses that state up takes a second or no time. Where r²SCAN+rVV10 has a by-product leave within that second, its calculated exit is the further step, and gives no range. By our own criterion the inhibitor stays where a lone molecule takes the layer's form within 100 s at 100 Pa, and then can't return to the gas within a second. A form that loses an H to a metal, or an acidic one to a bare metallic nitride's N or a metal's adsorbed O (whose hop to the metal is assumed), stays instead unless it's over 0.2 eV uphill in free energy, with that H adsorbed or gone as H₂ at 0.1 Pa, and always where we lack the H's energy. The layer is then taken to be complete, unless heat removes one of its molecules, or takes one over the top of a scission on a metal (other than a β hydrogen's), within a second, which may only thin it, and the precursor then has no rate. Nor has it where a form that wouldn't last crosses such a top, or loses one of two fragments other than H, sooner than it returns to the gas. Otherwise, where no form stays the surface is taken to be clean, though a few molecules may still break there, and where only another form does, whose layer wasn't calculated, the precursor has no rate. A layer is full by our own cut-off on what a further molecule gains, and a missing molecule's site is as it was before the inhibitor came. Further bonds, cross-links and reactions of a molecule's leftover ligands are left out, and only a few sorts of loss were searched. A form that has given off a by-product is assumed not to return, though on a hydroxylated oxide it might, by taking a neighbouring OH's proton.", "the_inhibitor's_fate": {"W(110)": {"note": "These leave out a possible way of decomposing, which wasn't searched.", "r²SCAN+rVV10": ["thins or decomposes", "thins or decomposes", "thins or decomposes"], "rev-vdW-DF2": ["thins or decomposes", "thins or decomposes", "thins or decomposes"], "optB88-vdW": ["thins or decomposes", "thins or decomposes", "thins or decomposes"]}, "SiO₂": {"r²SCAN+rVV10": ["stays", "stays", "stays"], "rev-vdW-DF2": ["stays", "stays", "stays"], "optB88-vdW": ["stays", "stays", "stays"], "HSE06-D3(BJ)": ["stays", "stays", "stays"], "ωB97M-V": ["stays", "stays", "stays"]}}, "log10_of_the_precursor's_uptake_on_W(110)_over_that_on_SiO₂": {"without the inhibitor": {"r²SCAN+rVV10": [9.9, 8.8, 8.1], "rev-vdW-DF2": [11.6, 10.3, 9.3], "optB88-vdW": [7.1, 6.6, 6.2], "spread": [4.5, 3.7, 3.1]}}, "at_250_C": {"without the inhibitor": "By r²SCAN+rVV10, on W(110) the precursor binds by 5.5 eV and stays, and is assumed to be taken up at every collision, which is an upper limit, as any barrier on its way in is left out. On W(110) its bound state already has a bond far longer than in the gas, and so is partly reacted. On SiO₂ the precursor is taken up by reacting (Mo(CO)₆ → Mo(CO)₅* + CO), at about 10^-5 s⁻¹. Its calculated uptake is at least tenfold faster on W(110) by all 3 methods."}}, "run_times": {"about": "Measured hours of all the calculations that this pair draws on, most of which other records share. A card is a GPU.", "programs": ["dft", "dft", "PET-MAD-S 1.6.0", "simple-dftd3 1.7"], "r²SCAN+rVV10": {"core_hours": 1873.39}, "rev-vdW-DF2": {"core_hours": 250.19}, "optB88-vdW": {"core_hours": 223.18}, "HSE06-D3(BJ)": {"core_hours": 41.8, "card_hours": 0.21}, "ωB97M-V": {"core_hours": 45.03, "card_hours": 0.44}, "searches, and other runs": {"core_hours": 1064.4, "card_hours": 0.3}}}